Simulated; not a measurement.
{"material": "amorphous Zr₀.₈Lu₀.₂O₁.₉ on GaN", "family": "amorphous insulators on GaN and silicon carbide", "design": {"channel": "GaN", "host": "Zr", "guest": "Lu", "share": 0.2, "nitrogen": 0}, "what": "one cell of amorphous Zr₀.₈Lu₀.₂O₁.₉", "formula": "Lu6Zr24O57", "method": "Quenched from the melt with the learned potential PET-MAD, which also gave the vibrations, and relaxed with its cell in r²SCAN (our DFT code). The gap with vibrations is from one snapshot, so its difference from the gap at rest is noisy. A gap is at Γ. It passes over one filled level for every 20 anions, and up to as many empty ones that are spread over fewer than ten atoms. The optical permittivity is from r²SCAN in VASP.", "check_against_measurements": {"summary": "Barriers for holes were compared with 18 photoemission values from three groups, mostly of simple oxides on GaN. A change of insulator within one group's values was 0.63 eV off, against 1.03 eV for predicting no change, but among the metal oxides alone it was hardly better than predicting no change. Barriers for electrons failed the same check (1.6 eV off, no better than no change), and oxynitrides, the interface's own dipole and the other properties are unchecked.", "properties": {"barrier for holes": {"bar": "missed, with an error in a change of 0.63 eV, where 0.5 was allowed and predicting no change gives 1.03", "least_change_taken_as_resolved": "0.65 eV"}}, "failed": {"barrier for electrons": "an error in a change of 1.63 eV, against a bar of 0.50 and 1.60 for predicting no change"}}, "known_limit": "Against 12 measured cases on GaN and SiC, ten of this method's conduction edges were within about 0.8 eV, as often high as low. MgO's was about 3 eV too low, and that of an oxide of Al and Ti 1.5 eV too high. So a change in the barrier for electrons between insulators was no better than predicting none.", "caveats": ["By our own rule, a cell is partly crystallised if its cations' strongest Bragg peak is over half a perfect crystal's. Glassy ones have 0.15 to 0.4 of it, and some lie between.", "The hybrid's gaps of these glasses can miss those of real films by about 2 eV either way. Silica's is 9.9 eV against a measured 8.9 (Afanas'ev and Stesmans, 2000), and MgO's barriers on GaN are 2.3 eV for holes and 0.1 for electrons, against a measured 1.2 and 2.8 (Supardan and colleagues, 2019)."], "quench_ps": 14.4, "partly_crystallised": false, "density_g_cm3": 5.78, "optical_permittivity_zz": 4.127, "gap_ev": {"r2scan": 4.298, "hse06": 5.425, "dielectric_dependent_pbe0": 6.12, "dielectric_dependent_pbe0_with_vibrations": 6.075}, "cations": {"Lu": {"anions_around": 5.833, "median_bond_angstrom": 2.199}, "Zr": {"anions_around": 6.208, "median_bond_angstrom": 2.122}}, "largest_force_left_ev_angstrom": 0.049, "structure_from_learned_potential": {"lattice_angstrom": [[10.59, 0.0, 0.0], [0.0, 10.59, 0.0], [0.0, 0.0, 10.59]], "sites_fractional": [["O", 0.3757, 0.8499, 0.7134], ["O", 0.6631, 0.5631, 0.3158], ["Zr", 0.8393, 0.7627, 0.8144], ["Lu", 0.6118, 0.3958, 0.2279], ["O", 0.0858, 0.3655, 0.2961], ["Zr", 0.2299, 0.045, 0.0846], ["Zr", 0.1781, 0.2916, 0.5138], ["O", 0.3807, 0.9826, 0.959], ["O", 0.6596, 0.2489, 0.3665], ["O", 0.0869, 0.2323, 0.7027], ["O", 0.7974, 0.1292, 0.6012], ["O", 0.5653, 0.5339, 0.8327], ["O", 0.6883, 0.8566, 0.5159], ["O", 0.5572, 0.0545, 0.7974], ["O", 0.6113, 0.0065, 0.066], ["Lu", 0.5122, 0.8619, 0.4117], ["O", 0.4344, 0.5888, 0.64], ["O", 0.6545, 0.5169, 0.0647], ["Zr", 0.2552, 0.5981, 0.5446], ["Zr", 0.994, 0.0519, 0.3286], ["Zr", 0.0081, 0.0633, 0.652], ["Lu", 0.9438, 0.5065, 0.6682], ["O", 0.0905, 0.6638, 0.1174], ["Zr", 0.4534, 0.4018, 0.7361], ["O", 0.9148, 0.4803, 0.164], ["O", 0.5529, 0.73, 0.9725], ["O", 0.5818, 0.2971, 0.8616], ["O", 0.8813, 0.6991, 0.6283], ["Zr", 0.6887, 0.0883, 0.2254], ["Zr", 0.0065, 0.5378, 0.9824], ["O", 0.8784, 0.1697, 0.2179], ["Zr", 0.7254, 0.4137, 0.9021], ["O", 0.0267, 0.7258, 0.8847], ["O", 0.5324, 0.0418, 0.3192], ["Zr", 0.985, 0.5164, 0.3468], ["Zr", 0.5111, 0.151, 0.9683], ["Zr", 0.722, 0.6684, 0.1824], ["O", 0.88, 0.6986, 0.3057], ["Zr", 0.4946, 0.7131, 0.7756], ["O", 0.3466, 0.4296, 0.9022], ["O", 0.0799, 0.9081, 0.2282], ["O", 0.8756, 0.9475, 0.7505], ["O", 0.091, 0.4652, 0.5306], ["Zr", 0.3657, 0.0439, 0.7067], ["Zr", 0.4434, 0.5609, 0.0146], ["O", 0.2847, 0.4, 0.6425], ["O", 0.5547, 0.3072, 0.5919], ["O", 0.1338, 0.1511, 0.2201], ["O", 0.3756, 0.6913, 0.1369], ["O", 0.4316, 0.4434, 0.1653], ["Lu", 0.2364, 0.754, 0.2636], ["O", 0.8418, 0.5723, 0.8615], ["Zr", 0.2006, 0.8027, 0.8126], ["Zr", 0.6779, 0.9893, 0.6718], ["O", 0.3284, 0.3174, 0.3885], ["O", 0.3511, 0.2055, 0.8126], ["O", 0.8217, 0.9606, 0.3156], ["O", 0.3608, 0.1915, 0.0891], ["O", 0.1076, 0.1808, 0.9802], ["O", 0.1319, 0.6339, 0.3835], ["O", 0.7849, 0.3843, 0.7133], ["Zr", 0.0054, 0.8192, 0.0747], ["O", 0.1663, 0.9795, 0.7252], ["O", 0.6018, 0.8059, 0.2333], ["O", 0.9953, 0.9323, 0.4976], ["O", 0.3315, 0.6851, 0.8861], ["Zr", 0.4769, 0.8613, 0.0852], ["Lu", 0.4683, 0.1841, 0.4489], ["Lu", 0.2711, 0.3359, 0.1991], ["O", 0.5106, 0.0156, 0.5667], ["O", 0.1405, 0.4091, 0.0476], ["O", 0.1591, 0.6932, 0.6631], ["O", 0.6624, 0.8108, 0.7594], ["O", 0.6402, 0.238, 0.1011], ["O", 0.3323, 0.9282, 0.2042], ["O", 0.0308, 0.1663, 0.4783], ["Zr", 0.7412, 0.3038, 0.5448], ["Zr", 0.1858, 0.3133, 0.8604], ["O", 0.8269, 0.7786, 0.0256], ["Zr", 0.8591, 0.8072, 0.4613], ["O", 0.3515, 0.7387, 0.4326], ["Zr", 0.9962, 0.2846, 0.1224], ["O", 0.1367, 0.9131, 0.9761], ["O", 0.2972, 0.1366, 0.5555], ["O", 0.0772, 0.4697, 0.8189], ["O", 0.8572, 0.4406, 0.4754], ["O", 0.8926, 0.349, 0.9702]]}, "structure_after_r2scan": {"lattice_angstrom": [[10.461, 0.162, -0.08], [0.162, 10.874, 0.059], [-0.08, 0.059, 10.487]], "sites_fractional": [["O", 0.3745, 0.8508, 0.7171], ["O", 0.6682, 0.5535, 0.3183], ["Zr", 0.833, 0.7623, 0.8168], ["Lu", 0.6025, 0.3961, 0.2302], ["O", 0.0651, 0.361, 0.278], ["Zr", 0.239, 0.041, 0.0853], ["Zr", 0.1706, 0.2907, 0.5267], ["O", 0.3866, 0.9881, 0.9589], ["O", 0.6595, 0.2508, 0.3707], ["O", 0.0782, 0.2328, 0.7051], ["O", 0.796, 0.1306, 0.6081], ["O", 0.5605, 0.5319, 0.8322], ["O", 0.6854, 0.8655, 0.5113], ["O", 0.5627, 0.0572, 0.8017], ["O", 0.6164, 0.0101, 0.0715], ["Lu", 0.5065, 0.8702, 0.4027], ["O", 0.4304, 0.5772, 0.6343], ["O", 0.6453, 0.5152, 0.0665], ["Zr", 0.2559, 0.6003, 0.5354], ["Zr", 0.0012, 0.0476, 0.3297], ["Zr", 0.0032, 0.0652, 0.6522], ["Lu", 0.9365, 0.5099, 0.6651], ["O", 0.101, 0.6679, 0.1078], ["Zr", 0.4531, 0.3981, 0.7383], ["O", 0.8991, 0.5284, 0.1568], ["O", 0.5521, 0.7308, 0.9595], ["O", 0.5861, 0.2986, 0.8649], ["O", 0.8767, 0.6996, 0.6293], ["Zr", 0.6911, 0.0925, 0.2299], ["Zr", 0.0063, 0.5424, 0.9858], ["O", 0.8835, 0.1597, 0.2081], ["Zr", 0.7229, 0.4194, 0.9019], ["O", 0.0259, 0.7282, 0.8798], ["O", 0.5351, 0.0499, 0.3249], ["Zr", 0.9865, 0.5156, 0.3446], ["Zr", 0.5127, 0.155, 0.971], ["Zr", 0.7348, 0.6538, 0.1882], ["O", 0.8844, 0.6965, 0.3277], ["Zr", 0.4925, 0.708, 0.7663], ["O", 0.3478, 0.4271, 0.9073], ["O", 0.0846, 0.9029, 0.2268], ["O", 0.8723, 0.9407, 0.7464], ["O", 0.0914, 0.472, 0.5288], ["Zr", 0.3647, 0.0423, 0.7183], ["Zr", 0.4411, 0.5634, 0.0114], ["O", 0.2736, 0.3877, 0.6638], ["O", 0.5535, 0.3066, 0.5939], ["O", 0.1411, 0.143, 0.2231], ["O", 0.3843, 0.6978, 0.1289], ["O", 0.4191, 0.4508, 0.1698], ["Lu", 0.2426, 0.7511, 0.2555], ["O", 0.8381, 0.5758, 0.8634], ["Zr", 0.196, 0.8016, 0.8029], ["Zr", 0.6766, 0.989, 0.6718], ["O", 0.3182, 0.3175, 0.3974], ["O", 0.3558, 0.204, 0.821], ["O", 0.8267, 0.9646, 0.3195], ["O", 0.3622, 0.19, 0.0961], ["O", 0.1118, 0.1764, 0.9761], ["O", 0.1565, 0.6047, 0.3572], ["O", 0.7812, 0.3905, 0.7136], ["Zr", 0.0102, 0.8214, 0.0676], ["O", 0.1647, 0.9816, 0.7277], ["O", 0.6105, 0.8014, 0.2334], ["O", 0.0018, 0.9352, 0.502], ["O", 0.3274, 0.6776, 0.8748], ["Zr", 0.4922, 0.8597, 0.0805], ["Lu", 0.4656, 0.1844, 0.4575], ["Lu", 0.2683, 0.3346, 0.2023], ["O", 0.5015, 0.0134, 0.5714], ["O", 0.1358, 0.403, 0.0454], ["O", 0.157, 0.7022, 0.6467], ["O", 0.6552, 0.8111, 0.7513], ["O", 0.6356, 0.2394, 0.1079], ["O", 0.3479, 0.9233, 0.2069], ["O", 0.0286, 0.1661, 0.4779], ["Zr", 0.7438, 0.3033, 0.5464], ["Zr", 0.1881, 0.3196, 0.8566], ["O", 0.8287, 0.7813, 0.0243], ["Zr", 0.8609, 0.8154, 0.4683], ["O", 0.3498, 0.7421, 0.4329], ["Zr", 0.0026, 0.2657, 0.1101], ["O", 0.1467, 0.9098, 0.975], ["O", 0.2943, 0.142, 0.5673], ["O", 0.0705, 0.4704, 0.8176], ["O", 0.8618, 0.4313, 0.4742], ["O", 0.8884, 0.3556, 0.9821]]}, "run_times": ["r²SCAN and HSE06 on the channel's crystal in our DFT code (4 atoms): 11 s on 16 vCPUs (Intel Xeon).", "melt, quench and vibrations of the glass with PET-MAD, 6 runs (87 atoms): 1,240 to 1,305 s each on 4 vCPUs (AMD EPYC).", "r²SCAN relaxation of the glass in our DFT code, 6 runs (87 atoms): 275 to 957 s each on 16 vCPUs (Intel Xeon).", "levels of the glass in our DFT code, once with HSE06 and twice with dielectric-dependent PBE0, 6 runs (87 atoms): 251 to 501 s each on 16 vCPUs (Intel Xeon).", "melt and quench of the insulator on the channel with PET-MAD, 10 runs (293 atoms): 653 to 1,608 s each on 16 vCPUs (AMD EPYC, Intel Xeon).", "r²SCAN relaxation of the stack in our DFT code, 10 runs (383 atoms): 479 to 1,152 s each on 16 vCPUs (Intel Xeon)."]}